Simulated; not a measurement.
{"formula": "FrTl5F6", "space_group": "C2/m", "property": "refractive index and optical absorption", "method": {"name": "r²SCAN by independent particles, moved to HSE06's gap, without excitons, local fields, phonons or spin–orbit coupling", "program": "dft", "known_error": "In our tests on 54 crystals with direct gaps over 1.2 eV, it missed the refractive index measured below the gap by 3% on average, while Abbe numbers were about a quarter too high, and absorption near the edge was often only half the measured."}, "notes": ["The onsets share the error of HSE06's gap. In our tests on ten halides of Tl or Pb, HSE06 without spin–orbit coupling missed the measured gap by 0.3 eV on average, either way.", "In our tests on five halides of Tl or Pb, HSE06's gap with the coupling was 0.4 to 1.0 eV narrower than the measured one.", "Coordinates of k are in the reciprocal axes of the conventional cell.", "The remaining notes are on the crystal's structure and ground state.", "Nearly all the compounds of Fr from which the hull is built are copies of like elements' compounds, so a missing competing phase is likelier than usual.", "Without spin–orbit coupling, the gap in r²SCAN of a halide of Tl or Pb is typically about 10% too narrow.", "With spin–orbit coupling a gap in r²SCAN is usually too narrow, so it needn't be nearer the real one than the gap without."], "caution": "Some of these results are doubtful; see the notes after them.", "structure": {"cell": {"a": 7.014, "b": 12.009, "c": 6.941, "beta": 107.4}, "sites": [["Fr", "2a", 0, 0, 0], ["Tl", "2d", 0, 0.5, 0.5], ["Tl", "4g", 0, 0.3324, 0], ["Tl", "4h", 0, 0.1733, 0.5], ["F", "4i", 0.3226, 0, 0.8055], ["F", "8j", 0.215, 0.3227, 0.7117]], "relaxed_in": "r²SCAN", "starting_structure": "a guess, made by putting other elements into another crystal's structure, with its cell estimated from like compounds, by learned potentials and a fit to DFT's volumes"}, "values": {"refractive_index_at_long_wavelengths": 1.92, "electronic_permittivity": 3.69, "refractive_index_at_589_nm": 1.99, "refractive_index_at_589_nm_by_polarisation": {"at 44° from c": 1.97, "at 27° from a": 1.99, "along b": 2.0}, "birefringence_at_long_wavelengths": 0.021, "birefringence_at_589_nm": 0.024, "abbe_number": 20, "onset_of_direct_absorption_at_1_per_μm_eV": 4.22, "onset_above_band_gap_eV": 0.21, "onset_of_direct_absorption_at_10_per_μm_eV": 4.32, "direct_absorption_at_589_nm_per_μm": 0, "efficiency_of_an_ideal_solar_cell_0.5_μm_thick_by_direct_absorption_percent": 0.0}, "ground_state": {"method": "r²SCAN", "program": "dft", "energy_above_hull_meV_per_atom": 48, "magnetic_order": "none"}, "notes_on_the_results": {"notes": ["Every transition is moved up by 0.66 eV, which makes the least direct gap 4.21 eV, as in HSE06. The band gap in HSE06 is 4.00 eV, and without phonons nothing is absorbed between the two.", "The transition across r²SCAN's least direct gap, at the zone-boundary point k = (0, 1, 0), is allowed: its Kane energy 2|p|²/m is 2.56 eV, as a mean over polarisations.", "The polarisations' onsets lie close together: their spread, from where one reaches 1 per μm to where all do, is 0.07 eV.", "Up to 11 eV, the mean ε₂, smoothed by 0.1 eV, has peaks of 3.6 at 5.0 eV, 4.3 at 6.7 eV and 4.0 at 9.0 eV.", "Spin–orbit coupling, which is left out, narrows the least direct gap by 0.17 eV, and may move the onsets by as much."]}, "run_times": {"this_property": ["HSE06 single point with band energies (12 atoms, 3×3×3 k-mesh, bands at 6 k-points): 16 s on 16 vCPUs (Intel Xeon).", "r²SCAN single point with independent-particle optics, 2 runs (12 atoms, 4×4×4 k-mesh): 43 s (1 k-point for the optics, 27 empty bands) and 11 min (52 empty bands, k·p interpolation between the k-points) on 4 vCPUs (Intel Xeon).", "Together these used 53 vCPU-minutes."]}}